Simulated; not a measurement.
{"formula": "Ca2Rh3Au", "space_group": "R-3m", "property": "band gap", "method": {"name": "HSE06, without phonons or spin–orbit coupling", "program": "dft", "known_error": "In our tests HSE06 closed several narrow gaps, of up to 0.3 eV, and an optical one of 0.75 eV. A zero can also be false where the real crystal has a lower symmetry."}, "caution": "The crystal's structure or ground state is in some doubt; see the notes after the results.", "values": {"band_gap_eV": 0.0}, "structure": {"cell": {"a": 5.353, "c": 13.314}, "sites": [["Ca", "6c", 0, 0, 0.3783], ["Rh", "9d", 0.5, 0, 0.5], ["Au", "3a", 0, 0, 0]], "relaxed_in": "r²SCAN", "starting_structure": "a guess, made by putting other elements into another crystal's structure, and relaxing or resizing it with learned potentials"}, "ground_state": {"method": "r²SCAN", "program": "dft", "energy_above_hull_meV_per_atom": 1, "band_gap_eV": 0.0, "band_gap_with_spin_orbit_eV": 0.0, "magnetic_order": "antiferromagnetic"}, "notes_on_the_results": {"notes": ["The remaining notes are on the crystal's structure and ground state.", "Only some starts reach its moments, and DFT often gives such a metal moments that the real one lacks, so this one's may not be real."]}, "run_times": {"this_property": ["HSE06 single point with band energies (12 atoms, 64 k-points, bands at 5 k-points, spin-polarised): 1.9 min on 16 vCPUs (AMD EPYC)."]}}